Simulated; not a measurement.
{"material": "amorphous Ga₂₀S₄₄Se₃₆", "nominal_atomic_percent": {"Ga": 20.0, "S": 44.0, "Se": 36.0}, "how_its_cells_were_made": "A learned potential (a NEP) cooled 6 melts of about 100 atoms (starting temperature 1200 K) at 0.7 K/ps, under 0.3 GPa, and another, PET-MAD, annealed them. VASP, in r²SCAN+rVV10 without spin, then relaxed each glass's atoms and volume at 0 K. The melts were cooled under a load, which was chosen to bring six trial glasses near their measured densities. So fast a quench leaves more disorder than a real glass has, and the composition may really crystallise or unmix.", "cell": "Number 1 of 6. One cell's values scatter about the glass's.", "atoms_in_the_cell": {"Ga": 20, "S": 44, "Se": 36}, "structure": {"method": "A learned potential's quench, last relaxed in r²SCAN+rVV10 by our DFT code.", "cubic_cell_side_angstrom": 13.911, "positions_angstrom": {"Ga": [[8.56, 10.14, 8.45], [0.63, 0.63, 9.02], [5.84, 12.88, 13.13], [1.51, 3.38, 6.59], [12.19, 13.91, 11.74], [8.78, 13.06, 10.87], [2.56, 3.77, 13.73], [7.07, 9.82, 11.69], [2.93, 3.67, 9.85], [0.15, 1.1, 0.54], [7.7, 6.72, 10.15], [7.78, 1.8, 13.2], [12.97, 1.24, 5.7], [11.18, 2.48, 2.83], [5.23, 8.75, 8.82], [5.67, 1.27, 10.59], [11.19, 13.59, 8.12], [9.63, 2.03, 6.3], [13.58, 3.16, 11.47], [5.52, 4.62, 11.83]], "S": [[7.23, 0.02, 0.58], [12.04, 13.15, 6.07], [10.42, 7.29, 13.87], [4.98, 8.89, 11.25], [5.14, 13.59, 9.05], [6.01, 3.24, 13.53], [11.61, 2.16, 11.42], [12.87, 13.08, 9.62], [0.3, 3.34, 13.74], [10.65, 5.94, 8.72], [8.84, 2.31, 2.83], [8.72, 8.89, 10.42], [13.72, 2.24, 7.63], [4.2, 0.43, 12.19], [7.85, 9.74, 13.86], [1.48, 5.83, 4.35], [6.8, 6.41, 12.17], [0.76, 1.24, 4.17], [1.64, 8.79, 1.0], [12.19, 4.66, 8.69], [3.9, 11.68, 3.27], [7.93, 1.34, 10.93], [11.43, 2.85, 5.12], [0.71, 11.84, 2.14], [9.36, 5.18, 10.16], [2.24, 0.64, 1.47], [0.2, 13.5, 12.8], [5.52, 10.64, 2.78], [10.26, 1.68, 8.39], [2.44, 1.84, 5.2], [13.52, 5.12, 10.29], [3.71, 0.6, 7.88], [4.42, 4.37, 4.75], [6.76, 12.01, 11.15], [1.57, 1.96, 10.66], [5.29, 3.36, 9.85], [4.6, 6.42, 5.03], [11.8, 4.56, 2.03], [9.28, 12.35, 8.73], [10.06, 5.43, 2.58], [9.97, 8.97, 7.1], [0.28, 7.32, 7.98], [2.14, 13.19, 8.04], [0.09, 4.71, 5.22]], "Se": [[9.74, 3.24, 13.56], [9.33, 11.65, 2.55], [13.88, 6.9, 12.69], [13.18, 8.1, 6.17], [1.06, 11.75, 5.44], [3.82, 1.64, 0.34], [6.87, 7.42, 2.55], [8.33, 10.33, 4.22], [0.11, 7.2, 1.11], [3.08, 5.15, 11.81], [3.36, 5.27, 1.51], [1.11, 8.97, 9.16], [2.78, 4.85, 7.85], [3.11, 10.63, 5.17], [13.52, 10.8, 3.77], [9.98, 9.52, 13.37], [8.51, 4.07, 1.56], [7.86, 3.65, 6.18], [11.51, 6.51, 12.19], [4.99, 3.99, 2.65], [12.27, 0.57, 2.02], [6.33, 2.05, 6.8], [6.17, 6.64, 8.35], [10.31, 12.74, 12.6], [10.27, 10.53, 5.62], [3.66, 10.72, 11.52], [6.38, 10.51, 7.66], [4.94, 8.45, 2.03], [10.95, 10.35, 1.58], [1.0, 8.02, 4.61], [6.6, 0.21, 5.36], [0.58, 10.63, 0.33], [6.68, 7.01, 4.96], [8.89, 13.87, 5.18], [4.37, 11.07, 13.74], [3.09, 9.66, 8.12]]}}, "density": {"method": "The volume that VASP's r²SCAN+rVV10 gave after the learned potential's quench.", "known_error": "It was about 4% under the measured density in 32 chalcogenide glasses and films.", "g_per_cm3": 3.48}, "thermal_conductivity": {"method": "Calculated by the harmonic theory of Allen and Feldman, in r²SCAN+rVV10 without spin, by our plane-wave PAW DFT code. That relaxed the cell's atoms again at its volume, to 0.003 eV/Å, and found its force constants by perturbation theory, at 420 eV and Γ. They were interpolated to 4×4×4 wavevectors. The long-ranged forces of the Born charges are left out in this cell, where the filled and empty levels at that k-point, which may be a defect's, lie within 0.5 eV, and the levels there are smeared by 0.05 eV. A mode's diffusivity sums its couplings to the others by the heat flux, and we gave that sum's delta function a Gaussian's standard deviation of 0.5 meV, which is four spacings of the lower half of the modes. The modes have Bose–Einstein statistics, and the structure is frozen at every temperature. Anharmonicity, the long free paths of sound waves, any electrons' heat and a film's interfaces are left out.", "known_error": "It usually reads low, and it failed its check on changes. For about 35 chalcogenide glasses and films at room temperature, it gave a median of about 0.75 of the measured value, and 0.6 to 1.15 for eight in ten. Most bulk selenides read about 0.7, as did Ge₂Sb₂Te₅, the best-measured film, while one laboratory's films and two Te-rich glasses mostly read high. It followed the changes among bulk Ge–Ga–Se glasses, but among like tellurides it did worse than assuming none. Other temperatures are unchecked, and many such glasses soften or crystallise below 600 K.", "at_300_k_w_per_m_k": 0.167, "along_x_y_and_z_at_300_k_w_per_m_k": [0.179, 0.156, 0.165], "by_temperature_w_per_m_k": {"100 K": 0.146, "150 K": 0.157, "200 K": 0.162, "250 K": 0.165, "300 K": 0.167, "400 K": 0.168, "500 K": 0.169, "600 K": 0.169}}, "run_times": ["r²SCAN+rVV10 relaxation, perturbation theory and Allen–Feldman sums in our DFT code (100 atoms): 2,698 s on 16 vCPUs (AMD EPYC)."]}